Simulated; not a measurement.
{"formula": "HfCu6Al6", "space_group": "Immm", "property": "optical response and colour of a metal", "method": {"name": "r²SCAN", "program": "dft", "known_error": "In our tests on 21 metals, its reflectance near 633 nm missed the measured one by 4 percentage points in the median, but by 19 to 28 in copper, TiN and AuAl₂, and in an earlier test by 38 in VN."}, "notes": ["The spectrum is that of independent particles, without local fields or spin–orbit coupling. The free electrons' damping isn't calculated, but taken as 0.1 eV. The transitions between bands are smeared by 0.1 eV, and their lifetimes, which would smooth peaks and dips, are left out.", "A reflectance is a flat surface's at normal incidence, and the colour is that of its mirror reflection in daylight. They and ε are means over polarisations. The film is free-standing and has that mean ε, and the sunlight is AM1.5G. The sphere is far smaller than the wavelength, and a value for a range is a mean over photon energy. The dip is the lowest clear local minimum from 390 to 750 nm, and its place is only rough.", "r²SCAN puts the filled d bands of Cu too high, so any transitions from them begin too low, in a true metal by some tenths of an eV.", "The lowest plasmon is taken as the first energy at which ε₁ rises through zero with an ε₂ under 2, or under 5 if that zero is sharp. The strongest peak of energy loss can lie far higher. Over 8 eV ε₁ often grazes zero, so the plasmon can be many eV wide, and another zero could have counted. Its energy hasn't been tested against measurement."], "structure": {"cell": {"a": 4.998, "b": 8.406, "c": 8.501}, "sites": [["Hf", "2a", 0, 0, 0], ["Cu", "4h", 0, 0.2649, 0.5], ["Cu", "8k", 0.25, 0.25, 0.25], ["Al", "4g", 0, 0.3436, 0], ["Al", "4i", 0, 0, 0.3438], ["Al", "4j", 0.5, 0, 0.1853]], "relaxed_in": "r²SCAN", "starting_structure": "a calculated one from the Alexandria database"}, "values": {"unscreened_plasma_energy_of_free_electrons_eV": 5.15, "least_unscreened_plasma_energy_over_polarisations_eV": 4.74, "polarisation_of_plasmon_and_onset": "along a", "lowest_plasmon_eV": 17.19, "interband_onset_eV": null, "reflectance_percent": {"450 nm": 55, "550 nm": 57, "633 nm": 58, "650 nm": 58}, "permittivity_at_633_nm": {"ε1": -2.0, "ε2": 22}, "dip_in_reflectance": {"wavelength_nm": 410, "reflectance_percent": 53}, "interband_ε2": {"0.5 eV": 70, "0.75 eV": 40, "1 eV": 30, "1.25 eV": 27, "1.5 eV": 27, "2 eV": 21, "3 eV": 17, "5 eV": 8.0}, "plasmonic_quality_−ε1/ε2_at_633_nm": 0.09, "colour_CIELAB": {"L*": 80, "a*": 1, "b*": 2, "C*": 2}, "sunlight_absorbed_by_an_opaque_piece_percent": 38, "daylight_through_a_10_nm_film_percent": 21, "width_of_hyperbolic_range_eV": 0.0, "absorption_of_a_small_sphere_in_water_um2_per_um3": {"400 to 700 nm": 14, "700 to 1350 nm": 4.9}, "mean_interband_ε2_from_800_to_2500_nm": 35}, "ground_state": {"method": "r²SCAN", "program": "dft", "energy_above_hull_meV_per_atom": 0, "magnetic_order": "none"}, "notes_on_the_results": {"notes": ["The free electrons' plasma energy is 5.15 eV (5.8 along a, 4.7 along b and 4.9 along c). The plasmon is given for light polarised along a, where the crystal conducts best. With the transitions between bands, the lowest plasmon lies at 17.19 eV, where that polarisation's ε₁ rises through zero and ε₂, with the free electrons' part, is 0.57.", "For light polarised along a, the ε₂ of the transitions between bands is already over 1 at 0.3 eV, the lowest energy that is looked at, so no onset is given. A clear window, in which it stays under 1 just above the plasmon, is looked for only where the plasmon lies under 5 eV.", "At 633 nm, by axis, ε is −6.8 + 22i along a, 5.9 + 23i along b and −5.0 + 21i along c. Depending on the polarisation, it reflects 62% along a, 52% along b and 59% along c, a contrast of 10 points.", "The absorption of a small sphere of it in water has no strong, clear peak between 0.5 and 5 eV, but rises to 65 μm² per μm³ by 5 eV. The sphere's plasmon needs ε₁ near −3.5 and a small ε₂.", "From 1.22 eV to 2.77 eV, ε₁ is negative for one polarisation and positive for another. But to count as hyperbolic it has to be larger in size than ε₂ in both, and no such range is 0.05 eV wide. Within that stretch it comes nearest at 2.00 eV, where ε is −6.8 + 22i along a, 6.0 + 23i along b and −4.5 + 20i along c."]}, "run_times": {"this_property": ["r²SCAN single point with independent-particle optics (13 atoms, 375 k-points, 61 empty bands, k·p interpolation between the k-points): 27 min on 4 vCPUs (Intel Xeon Platinum 8375C)."]}}